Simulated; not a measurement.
{"formula": "RhZn2", "space_group": "Fddd", "property": "relaxed structure and formation energy", "method": {"name": "r²SCAN", "program": "dft", "known_error": "On alloys and other crystals with few anions or none in our tests, it missed measured formation enthalpies by 0.05 eV per atom and volumes by 1.5% on average. Its competing phases and elements may have used any of our builds. Put on one zero, their energies agreed within 0.13 meV per atom in nine of ten, but about one magnetic run in fifty ended in another state."}, "notes": ["A learned potential took the relaxation's first steps, and DFT finished it. No distortion of lower symmetry was looked for, except any that an order of spins or orbitals brings, so the crystal may be unstable against one.", "The hull is built from a list of measured and predicted phases of these elements, in the same method. Most of those were relaxed by a learned potential and then loosely by DFT, which in a few left the potential's cell as it was.", "In our tests the cohesive energies of 22 transition metals missed by 0.4 eV per atom on average, and a compound carries its elements' errors in proportion.", "The states at the Fermi level are averaged over about 0.1 eV.", "The formation energy is relative to fcc Rh and hcp Zn."], "structure": {"origin_choice": 2, "cell": {"a": 4.584, "b": 7.859, "c": 9.035}, "sites": [["Rh", "8a", 0.125, 0.125, 0.125], ["Zn", "16f", 0.125, 0.4557, 0.125]], "relaxed_in": "r²SCAN", "before_relaxation": {"source": "a calculated one from the Alexandria database", "space_group": "Fddd", "origin_choice": 2, "cell": {"a": 4.647, "b": 7.956, "c": 9.157}, "sites": [["Rh", "8a", 0.125, 0.125, 0.125], ["Zn", "16f", 0.125, 0.4561, 0.125]]}}, "values": {"formation_energy_eV_per_atom": -0.376, "energy_above_hull_meV_per_atom": 53, "cohesive_energy_eV_per_atom": 3.17, "band_gap_eV": 0.0, "states_at_fermi_level_per_eV_per_atom": 0.39, "unenhanced_sommerfeld_coefficient_mJ_per_K2_per_mol_of_atoms": 0.92, "density_g_per_cm3": 9.54, "volume_Å3_per_atom": 13.56, "magnetic_order": "none", "dimensions_of_bonding": 3, "is_polar": false, "nearest_neighbours_Å": {"Rh–Zn": 2.6}, "neighbours": {"Rh": "10 Zn (2 at 2.60, 4 at 2.61 and 4 at 2.65 Å)", "Zn": "5 Rh (1 at 2.60, 2 at 2.61 and 2 at 2.65 Å) and 5 Zn (2 at 2.62, 2 at 2.63 and 1 at 2.66 Å)"}, "shortest_distances_of_other_pairs_Å": {"Rh–Rh": 3.21}, "lowest_mixture_of_other_formulas": [{"formula": "Rh2Zn5", "space_group": "Pbam", "share_of_atoms": 0.667, "formation_energy_eV_per_atom": -0.411, "structure_is_by_analogy": true}, {"formula": "Rh3Zn4", "space_group": "R-3", "share_of_atoms": 0.333, "formation_energy_eV_per_atom": -0.451, "structure_is_from": "Alexandria"}], "energy_above_that_mixture_meV_per_atom": 49}, "notes_on_the_results": {"notes": ["The crystal lies 53 meV per atom above another structure of this formula, one from Alexandria in space group Cmcm. That structure has a formation energy of −0.428 eV per atom and 13.4 Å³ per atom, and is listed with 6 atoms in its primitive cell. On its own mesh of k-points, that structure's gap is zero in r²SCAN.", "No lower state came from starting with parallel spins."]}, "run_times": {"relaxation_and_ground_state": ["The learned potential PET-MAD, first guess at the structure, which DFT may not use (6 atoms): 16 s on 4 vCPUs (AMD EPYC).", "r²SCAN single point, 5 runs (6 atoms): from 5 s (384 k-points, light settings) to 11 s (384 k-points, spin-polarised, light settings) on 4 vCPUs (Intel Xeon), summing to 41 s.", "r²SCAN relaxation (6 atoms, 8×8×8 k-mesh, 6 steps): 15 s on 4 vCPUs (Intel Xeon).", "r²SCAN relaxation (6 atoms, 1,215 k-points, 4 steps): 8 s on 16 vCPUs (Intel Xeon).", "r²SCAN single point with band energies (6 atoms, 576 k-points, bands at 450 k-points): 14 s on 16 vCPUs (Intel Xeon).", "Together these used 11 vCPU-minutes."]}}